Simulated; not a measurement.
{"formula": "Y3SbO3", "space_group": "C2/m", "property": "Mössbauer parameters", "of": {"nucleus": "121Sb"}, "method": {"name": "r²SCAN", "program": "dft", "known_error": "In our tests its isomer shifts missed 16 measured ones by 0.5 mm/s on average, and its quadrupole couplings missed 83 measured ones of various elements, three of them Sb's, by 10% in the median."}, "notes": ["The parameters are for atoms at rest. Velocities are for the γ ray of 37.13 keV. The coupling is eQVzz, for the ground level's tabulated quadrupole moment Q of −543 mb (Stone, IAEA, INDC(NDS)-0833, 2021).", "The isomer shift is against InSb, from the density at the nucleus by a straight line that is fitted to the measured shifts of 16 sites. In our tests that line put InSb itself at +0.47 mm/s, and not at zero. How well it ranks similar crystals hasn't been tested.", "Spin–orbit coupling is left out, which can move the gradients at and beside Sb. In our tests it moved some heavy elements' by next to nothing, and Bi's in Bi₂Se₃ by over half."], "structure": {"cell": {"a": 13.067, "b": 3.856, "c": 11.702, "beta": 118.43}, "sites": [["Y", "4i", 0.1204, 0, 0.4419], ["Y", "4i", 0.1285, 0, 0.9009], ["Y", "4i", 0.3431, 0, 0.793], ["Sb", "4i", 0.3813, 0, 0.3189], ["O", "4i", 0.0629, 0, 0.1924], ["O", "4i", 0.3108, 0, 0.5913], ["O", "4i", 0.3363, 0, 0.9851]], "relaxed_in": "r²SCAN", "starting_structure": "a guess, made by putting other elements into another crystal's structure, and relaxing or resizing it with learned potentials"}, "values": {"sites": {"Sb": {"isomer_shift_mm_per_s": 1.46, "quadrupole_coupling_mm_per_s": -1.52, "Vzz_1e21_V_per_m2": 3.47, "asymmetry": 0.22, "Vzz_axis": "at 58° to its shortest bond (to Y)"}}}, "ground_state": {"method": "r²SCAN", "program": "dft", "energy_above_hull_meV_per_atom": 39, "magnetic_order": "none"}, "notes_on_the_results": {"notes": ["By Löwdin's projections, Sb's valence shell holds 1.56 s and 4.13 p electrons, of which the p orbital along the axis of Vzz holds 1.37 electrons, and the two across it 1.38 each on average. These counts move charge from anions to cations, so they compare only between sites with like neighbours, and to about 0.03 electron. In our tests an imbalance of under 0.2 electron followed the gradient poorly. In a few test crystals an s electron was worth about −19 mm/s of shift, and a p electron +1.", "The remaining notes are on the crystal's structure and ground state.", "At its size, the gap in r²SCAN is typically 20 to 40% too narrow, by our tests, and can be under half the real one."]}, "run_times": {"this_property": ["r²SCAN single point with electric field gradients (14 atoms, 160 k-points): 7 s on 16 vCPUs (AMD EPYC).", "r²SCAN single point (14 atoms, 160 k-points): 11 s on 16 vCPUs (AMD EPYC).", "Together these used 4.8 vCPU-minutes."]}}